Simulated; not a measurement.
{"formula": "SrNi2Sn", "space_group": "Pmma", "property": "relaxed structure and formation energy", "method": {"name": "r²SCAN", "program": "dft", "known_error": "On alloys and other crystals with few anions or none in our tests, it missed measured formation enthalpies by 0.05 eV per atom and volumes by 1.5% on average. Its competing phases and elements may have used any of our builds. Put on one zero, their energies agreed within 0.13 meV per atom in nine of ten, but about one magnetic run in fifty ended in another state."}, "notes": ["A learned potential took the relaxation's first steps, and DFT finished it. No distortion of lower symmetry was looked for, except any that an order of spins or orbitals brings, so the crystal may be unstable against one.", "The values with spin–orbit coupling rest on a further run, with no atom moved. All the others leave it out.", "The hull is built from a list of measured and predicted phases of these elements, in the same method. Most of those were relaxed by a learned potential and then loosely by DFT, which in a few left the potential's cell as it was.", "In our tests the cohesive energies of 22 transition metals missed by 0.4 eV per atom on average, and a compound carries its elements' errors in proportion.", "The states at the Fermi level are averaged over about 0.1 eV.", "A label such as Ni1 counts that element's sites, in the structure's order.", "The formation energy is relative to fcc Sr (ferromagnetic in r²SCAN, unlike the real metal; the moments lower that metal by about 8 meV per Sr atom), ferromagnetic fcc Ni and grey Sn.", "r²SCAN puts grey tin, the reference for Sn, about 0.1 eV per atom too far below white tin, the metal (against the real difference in Mehl et al., arXiv:2010.07168). So a metal's formation energy can be about 0.1 eV too high for each Sn atom, as our fit to measured intermetallics also finds, with a wide scatter. That changes its energy above the hull only where elemental Sn is a competing phase.", "This is the lowest state found from eight collinear starts."], "values": {"formation_energy_eV_per_atom": -0.278, "energy_above_hull_meV_per_atom": 119, "cohesive_energy_eV_per_atom": 3.87, "band_gap_eV": 0.0, "states_at_fermi_level_per_eV_per_atom": 0.78, "unenhanced_sommerfeld_coefficient_mJ_per_K2_per_mol_of_atoms": 1.84, "density_g_per_cm3": 6.63, "volume_Å3_per_atom": 20.28, "magnetic_order": "none", "formation_energy_with_spin_orbit_eV_per_atom": -0.28, "band_gap_with_spin_orbit_eV": 0.0, "states_at_fermi_level_with_spin_orbit_per_eV_per_atom": 0.78, "dimensions_of_bonding": 3, "is_polar": false, "nearest_neighbours_Å": {"Ni–Ni": 2.51, "Ni–Sn": 2.56, "Sr–Ni": 2.89}, "neighbours": {"Sr": "7 Ni (1 at 2.89, 2 at 3.15 and 4 at 3.31 Å) and 6 Sn (4 at 3.37 and 2 at 3.60 Å)", "Ni1": "6 Ni (4 at 2.51 and 2 at 2.70 Å), 2 Sn at 2.59 Å and 4 Sr at 3.31 Å [icosahedron]", "Ni2": "6 Ni (4 at 2.51 and 2 at 2.98 Å), 2 Sn at 2.56 Å and 3 Sr (1 at 2.89 and 2 at 3.15 Å)", "Sn": "4 Ni (2 at 2.56 and 2 at 2.59 Å) and 6 Sr (4 at 3.37 and 2 at 3.60 Å)"}, "shortest_distances_of_other_pairs_Å": {"Sr–Sr": 3.99}, "lowest_mixture_of_other_formulas": [{"formula": "SrSn", "space_group": "Cmcm", "share_of_atoms": 0.5, "formation_energy_eV_per_atom": -0.795, "structure_is_from": "the Materials Project"}, {"formula": "Ni", "share_of_atoms": 0.5}], "energy_above_that_mixture_meV_per_atom": 119}, "structure": {"cell": {"a": 5.401, "b": 4.033, "c": 7.449}, "sites": [["Sr", "2e", 0.25, 0, 0.3029], ["Ni", "2b", 0, 0.5, 0], ["Ni", "2e", 0.25, 0, 0.9152], ["Sn", "2f", 0.25, 0.5, 0.704]], "relaxed_in": "r²SCAN", "before_relaxation": {"source": "a calculated one from the Alexandria database", "space_group": "Pmma", "cell": {"a": 5.434, "b": 4.082, "c": 7.447}, "sites": [["Sr", "2e", 0.25, 0, 0.301], ["Ni", "2b", 0, 0.5, 0], ["Ni", "2e", 0.25, 0, 0.9109], ["Sn", "2f", 0.25, 0.5, 0.6971]]}}, "notes_on_the_results": {"notes": ["Another structure of this formula, one built by analogy with a form of SrNi₂Ge, in space group P6_3/mmc, lies 43 meV per atom below the crystal. That structure has a formation energy of −0.321 eV per atom and 21.5 Å³ per atom, and is listed with 8 atoms in its primitive cell. On its own mesh of k-points, that structure's gap is zero in r²SCAN."]}, "run_times": {"relaxation_and_ground_state": ["The learned potential PET-OMat, first guess at the structure, which DFT may not use (8 atoms): 18 s on 4 vCPUs (AMD EPYC).", "r²SCAN single point, 11 runs (8 atoms): from 8 s (210 k-points, light settings) to 32 s (210 k-points, spin-polarised, light settings) on 4 vCPUs (Intel Xeon), summing to 3.5 min.", "r²SCAN single point, 5 runs (spin-polarised): from 20 s (8 atoms, 540 k-points) to 39 s (16 atoms, 120 k-points, light settings) on 16 vCPUs (Intel Xeon), summing to 2.3 min.", "r²SCAN relaxation, 2 runs (8 atoms, 240 k-points, spin-polarised, 7 steps): 41 to 73 s each on 16 vCPUs (Intel Xeon).", "r²SCAN single point with band energies (8 atoms, 280 k-points, bands at 254 k-points): 15 s on 16 vCPUs (Intel Xeon).", "r²SCAN single point with density of states (8 atoms, 120 k-points, 960-point k-mesh for the density of states): 35 s on 4 vCPUs (Intel Xeon).", "r²SCAN+SOC single point with density of states (8 atoms, 120 k-points, 960-point k-mesh for the density of states): 25 s on 16 vCPUs (Intel Xeon).", "Together these used 95 vCPU-minutes."]}}